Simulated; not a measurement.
{"series": "Core levels of the products of the adsorption of C2H2 on Si(100)", "what_changes": "how the surface is ended", "about": "These values are gathered from the members' own records, and the series may have further members that aren't given here. A pair of members is compared in the methods that have both. The methods disagree on it if two put it in opposite orders, each by more than any stated margin, and it's otherwise too close to tell if one is within that margin. Signs are counted likewise. A percentage is null where the mean size is within the margin. Agreement between methods doesn't show that they're right.", "quantities": [{"quantity": "C 1s binding energy from the clean face's vacuum level, in eV", "methods_and_checks": ["Plane-wave PAW DFT in VASP 6.6.1, as the difference of total energies with and without a core hole, corrected on a surface for the hole's periodic images. Each functional takes the same structure, which r²SCAN+rVV10 in our DFT code relaxed, mostly from a learned potential's proposal. Each element's binding energies are tied to one measured line, so the functionals' agreement on their size shows little, and it's their changes between members that test them. The runs have a frozen core, and on our test molecules r²SCAN's 2p shifts of Al, Si, P and S were on average 6 to 7% larger than all-electron PySCF's, by up to 0.6 eV, and some metals' were off by as large a share or more. A small shift whose initial- and final-state parts nearly cancel can be off by a larger one. A member with unlike atoms of an element gives the sort that its note names. Unless the quantity names an element, that atom can be of another element from one member to the next, as the one that binds comes first. Outside metals each face has its own zero, its vacuum level, so a change of binding energy between faces includes that of their potentials, and spectra wouldn't show it as it stands. Members can differ in their site and coverage, and their own records have the known errors."], "members": [{"member": "Si(100)-(2×1), with one Cl on each dimer atom", "note": "1s of C in C2H2, bonded to H and C, and to Si of the surface", "r²SCAN": 289.15, "HSE06": 289.24, "PBEsol": 289.19}, {"member": "Si(100)-(2×1), with one H on each dimer atom", "note": "1s of C in C2H2, bonded to H and C, and to Si of the surface; its own record has a doubt. Its energy was slow to settle, probably as electrons drifted into a level that the hole pulls down, so every functional's value may include some or all of that transfer.", "r²SCAN": 288.47, "HSE06": 288.54, "PBEsol": 288.54}, {"member": "Si(100)-(2×1), with one OH and one H on each dimer, and every OH on the same side of the row", "note": "1s of C in C2H2, bonded to H and C, and to Si of the surface; its own record has a doubt. Its energy was slow to settle, probably as electrons drifted into a level that the hole pulls down, so every functional's value may include some or all of that transfer.", "r²SCAN": 288.18, "HSE06": 288.3, "PBEsol": 288.24}], "agreement": {"margin": 0.1, "all methods": {"on_each_member's_sign": {"agree": 3, "disagree": 0}, "on_each_pair's_order": {"agree": 3, "disagree": 0}}, "HSE06 against r²SCAN": {"on_each_member's_sign": {"agree": 3, "disagree": 0}, "on_each_pair's_order": {"agree": 3, "disagree": 0}, "mean_difference": 0.0933, "mean_absolute_difference_as_percent_of_the_mean_size": 0.0, "mean_absolute_difference_in_changes_between_members_as_percent_of_their_mean_size": 5.2}, "PBEsol against r²SCAN": {"on_each_member's_sign": {"agree": 3, "disagree": 0}, "on_each_pair's_order": {"agree": 3, "disagree": 0}, "mean_difference": 0.0567, "mean_absolute_difference_as_percent_of_the_mean_size": 0.0, "mean_absolute_difference_in_changes_between_members_as_percent_of_their_mean_size": 3.1}}}, {"quantity": "shift from free C2H2's C bonded to H and C, in eV", "methods_and_checks": ["Plane-wave PAW DFT in VASP 6.6.1, as the difference of total energies with and without a core hole, corrected on a surface for the hole's periodic images. Each functional takes the same structure, which r²SCAN+rVV10 in our DFT code relaxed, mostly from a learned potential's proposal. Each element's binding energies are tied to one measured line, so the functionals' agreement on their size shows little, and it's their changes between members that test them. The runs have a frozen core, and on our test molecules r²SCAN's 2p shifts of Al, Si, P and S were on average 6 to 7% larger than all-electron PySCF's, by up to 0.6 eV, and some metals' were off by as large a share or more. A small shift whose initial- and final-state parts nearly cancel can be off by a larger one. A member with unlike atoms of an element gives the sort that its note names. Unless the quantity names an element, that atom can be of another element from one member to the next, as the one that binds comes first. Outside metals each face has its own zero, its vacuum level, so a change of binding energy between faces includes that of their potentials, and spectra wouldn't show it as it stands. Members can differ in their site and coverage, and their own records have the known errors."], "members": [{"member": "Si(100)-(2×1), with one Cl on each dimer atom", "note": "1s of C in C2H2, bonded to H and C, and to Si of the surface; counted from free C2H2's C bonded to H and C", "r²SCAN": -2.21, "HSE06": -2.16, "PBEsol": -2.27}, {"member": "Si(100)-(2×1), with one H on each dimer atom", "note": "1s of C in C2H2, bonded to H and C, and to Si of the surface; counted from free C2H2's C bonded to H and C; its own record has a doubt. Its energy was slow to settle, probably as electrons drifted into a level that the hole pulls down, so every functional's value may include some or all of that transfer.", "r²SCAN": -2.89, "HSE06": -2.86, "PBEsol": -2.93}, {"member": "Si(100)-(2×1), with one OH and one H on each dimer, and every OH on the same side of the row", "note": "1s of C in C2H2, bonded to H and C, and to Si of the surface; counted from free C2H2's C bonded to H and C; its own record has a doubt. Its energy was slow to settle, probably as electrons drifted into a level that the hole pulls down, so every functional's value may include some or all of that transfer.", "r²SCAN": -3.18, "HSE06": -3.11, "PBEsol": -3.23}], "agreement": {"margin": 0.1, "all methods": {"on_each_member's_sign": {"agree": 3, "disagree": 0}, "on_each_pair's_order": {"agree": 3, "disagree": 0}}, "HSE06 against r²SCAN": {"on_each_member's_sign": {"agree": 3, "disagree": 0}, "on_each_pair's_order": {"agree": 3, "disagree": 0}, "mean_difference": 0.05, "mean_absolute_difference_as_percent_of_the_mean_size": 1.8, "mean_absolute_difference_in_changes_between_members_as_percent_of_their_mean_size": 4.1}, "PBEsol against r²SCAN": {"on_each_member's_sign": {"agree": 3, "disagree": 0}, "on_each_pair's_order": {"agree": 3, "disagree": 0}, "mean_difference": -0.05, "mean_absolute_difference_as_percent_of_the_mean_size": 1.8, "mean_absolute_difference_in_changes_between_members_as_percent_of_their_mean_size": 2.1}}}, {"quantity": "shift from the substrate's own line, of a surface atom that the species has changed, in eV", "methods_and_checks": ["Plane-wave PAW DFT in VASP 6.6.1, as the difference of total energies with and without a core hole, corrected on a surface for the hole's periodic images. Each functional takes the same structure, which r²SCAN+rVV10 in our DFT code relaxed, mostly from a learned potential's proposal. Each element's binding energies are tied to one measured line, so the functionals' agreement on their size shows little, and it's their changes between members that test them. The runs have a frozen core, and on our test molecules r²SCAN's 2p shifts of Al, Si, P and S were on average 6 to 7% larger than all-electron PySCF's, by up to 0.6 eV, and some metals' were off by as large a share or more. A small shift whose initial- and final-state parts nearly cancel can be off by a larger one. A member with unlike atoms of an element gives the sort that its note names. Unless the quantity names an element, that atom can be of another element from one member to the next, as the one that binds comes first. Outside metals each face has its own zero, its vacuum level, so a change of binding energy between faces includes that of their potentials, and spectra wouldn't show it as it stands. Members can differ in their site and coverage, and their own records have the known errors."], "members": [{"member": "Si(100)-(2×1), with one Cl on each dimer atom", "note": "2p3/2 of surface Si bonded to 3 Si, and to C of the species", "r²SCAN": 0.2, "HSE06": 0.19, "PBEsol": 0.16}, {"member": "Si(100)-(2×1), with one H on each dimer atom", "note": "2p3/2 of surface Si bonded to H and 2 Si, and to C of the species", "r²SCAN": 0.47, "HSE06": 0.45, "PBEsol": 0.37}, {"member": "Si(100)-(2×1), with one OH and one H on each dimer, and every OH on the same side of the row", "note": "2p3/2 of surface Si bonded to O and 2 Si, and to C of the species", "r²SCAN": 1.14, "HSE06": 1.12, "PBEsol": 0.99}], "agreement": {"margin": 0.1, "all methods": {"on_each_member's_sign": {"agree": 3, "disagree": 0}, "on_each_pair's_order": {"agree": 3, "disagree": 0}}, "HSE06 against r²SCAN": {"on_each_member's_sign": {"agree": 3, "disagree": 0}, "on_each_pair's_order": {"agree": 3, "disagree": 0}, "mean_difference": -0.0167, "mean_absolute_difference_as_percent_of_the_mean_size": 2.8, "mean_absolute_difference_in_changes_between_members_as_percent_of_their_mean_size": 1.1}, "PBEsol against r²SCAN": {"on_each_member's_sign": {"agree": 3, "disagree": 0}, "on_each_pair's_order": {"agree": 3, "disagree": 0}, "mean_difference": -0.0967, "mean_absolute_difference_as_percent_of_the_mean_size": 16.0, "mean_absolute_difference_in_changes_between_members_as_percent_of_their_mean_size": 11.7}}}]}